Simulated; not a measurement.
{"formula": "Ag2CuBr6", "space_group": "P2_1/c", "property": "altermagnetism and spin splitting", "method": {"name": "r²SCAN+U+rVV10 (U = 3 eV on Cu)", "program": "dft", "known_error": "Its classing of a given order agreed with a second analysis for all 137 antiferromagnets in our tests, so it is as sure as the calculated order and structure."}, "notes": ["These values belong to the calculated collinear order, which may well not be the real one, and another order would have others.", "The remaining notes are on the crystal's structure and ground state.", "r²SCAN+U+rVV10 can choose the wrong magnetic order, or give one to a crystal that really has none."], "caution": "The crystal's structure or ground state is in some doubt; see the notes after the results.", "structure": {"cell": {"a": 6.433, "b": 6.856, "c": 11.958, "beta": 114.89}, "sites": [["Ag", "4e", 0.3353, 0.1376, 0.834], ["Cu", "2a", 0, 0, 0], ["Br", "4e", 0.099, 0.1939, 0.4344], ["Br", "4e", 0.2249, 0.678, 0.4163], ["Br", "4e", 0.4184, 0.0348, 0.2596]], "relaxed_in": "r²SCAN+U+rVV10 (U = 3 eV on Cu)", "starting_structure": "a calculated one from the Alexandria database"}, "values": {"is_altermagnet": false, "largest_spin_moment_within_a_sphere_μB": 0.47, "best_other_order_less_best_altermagnet_meV_per_magnetic_atom": -2.1}, "ground_state": {"method": "r²SCAN+U+rVV10", "program": "dft", "energy_above_hull_meV_per_atom": 19, "magnetic_order": "antiferromagnetic"}, "notes_on_the_results": {"notes": ["In the calculated order, spins are opposed in all of the Cu–Cu pairs at 6.43 Å and in all at 6.86 Å. The real crystal's pattern can be another.", "It isn't an altermagnet, since a translation takes one spin's atoms to the other's, which makes the two spins' bands the same at every k-point. Of the orders that were searched, the best altermagnet lies 2.1 meV per Cu higher. That compares the best order of each sort on the structure and k-points of the search's rougher runs, and so leaves out what each gains by relaxing.", "The remaining notes are on the crystal's structure and ground state.", "The crystal's strongest bonds, judged by their lengths, formed layers before its relaxation, and now form a three-dimensional network.", "The crystal comes out as a metal with its U, which suits insulators: a U favours moments, and an order of charges or orbitals that would open a gap can be missed."]}}